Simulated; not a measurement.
{"formula": "C10H9N3O3", "space_group": "P-1", "property": "Bader charges", "method": {"name": "r²SCAN+rVV10, with Bader's analysis of the density", "program": "our DFT code", "known_error": "In our tests on over 100 crystals, our DFT code's and VASP's mean charges of an element differed by 0.01 e in the median, and by about 0.3 e at most, in perchlorates, where our DFT code's match a calculation with all the electrons."}, "notes": ["Sites are numbered by element in the order of the structure's list, and are given only where an element's atoms differ by 0.05 e or more.", "A Bader charge is not an oxidation state: in a salt it's usually smaller, and in an alloy it also counts how the atoms share the space.", "Our own script averages the atoms' charges, and gives any maximum of the density on a bond between two like atoms of a non-metal or metalloid to those atoms.", "The remaining notes are on the crystal's structure and ground state.", "In a crystal of molecules, the gap in r²SCAN+rVV10 was typically 35 to 45% narrower than by G₀W₀ in our tests."], "values": {"mean_charges_e": {"C": 0.33, "H": 0.22, "O": -1.22, "N": -0.56}, "charges_of_unlike_sites_e": {"C1": 1.64, "C2": -0.01, "C3": 0.34, "C4": 0.48, "C5": 0.01, "C6": -0.02, "C7": -0.01, "C8": 0.0, "C9": 0.37, "C10": 0.54, "H1": 0.66, "H2": 0.62, "H3": 0.05, "H4": 0.11, "H5": 0.11, "H6": 0.11, "H7": 0.09, "H8": 0.2, "H9": 0.04, "O1": -1.25, "O2": -1.23, "O3": -1.18, "N1": -0.91, "N2": -0.67, "N3": -0.09}, "mean_basin_volumes_Å3": {"C": 9.2, "H": 4.7, "O": 16.3, "N": 12.3}}, "structure": {"cell": {"a": 5.383, "b": 6.499, "c": 13.021, "alpha": 90.7, "beta": 84.45, "gamma": 76.42}, "sites": [["C", "2i", 0.0063, 0.242, 0.4227], ["C", "2i", 0.0133, 0.4372, 0.3674], ["C", "2i", 0.0348, 0.7967, 0.2581], ["C", "2i", 0.166, 0.2039, 0.0984], ["C", "2i", 0.192, 0.2115, 0.6823], ["C", "2i", 0.2015, 0.3922, 0.6282], ["C", "2i", 0.2408, 0.4504, 0.3097], ["C", "2i", 0.2518, 0.6293, 0.2548], ["C", "2i", 0.256, 0.0143, 0.1425], ["C", "2i", 0.3062, 0.3276, 0.0286], ["H", "2i", 0.2032, 0.8967, 0.4881], ["H", "2i", 0.2074, 0.4617, 0.9], ["H", "2i", 0.2582, 0.493, 0.0569], ["H", "2i", 0.3577, 0.0786, 0.6782], ["H", "2i", 0.3763, 0.4005, 0.5815], ["H", "2i", 0.4087, 0.3195, 0.3073], ["H", "2i", 0.4283, 0.637, 0.2093], ["H", "2i", 0.4461, 0.9105, 0.1377], ["H", "2i", 0.5129, 0.2642, 0.0313], ["O", "2i", 0.1984, 0.0932, 0.4211], ["O", "2i", 0.2169, 0.7613, 0.5278], ["O", "2i", 0.2393, 0.3165, 0.9258], ["N", "2i", 0.048, 0.9757, 0.1993], ["N", "2i", 0.0892, 0.7295, 0.8696], ["N", "2i", 0.162, 0.8662, 0.8087]], "relaxed_in": "r²SCAN+rVV10", "starting_structure": "a measured one from the Crystallography Open Database"}, "ground_state": {"method": "r²SCAN+rVV10", "program": "our DFT code", "energy_above_hull_meV_per_atom": 261, "magnetic_order": "none"}, "run_times": {"this_property": ["Our DFT code, r²SCAN+rVV10 single point with Bader charges (50 atoms, 96 k-points): 41 s on 16 vCPUs (AMD EPYC)."]}}